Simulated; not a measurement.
{"formula": "Ti2AuGa", "space_group": "P4/mmm", "property": "magnetic ordering temperature, exchange couplings and magnons", "method": {"name": "r²SCAN linear response, with a classical Monte Carlo", "program": "The DFT code and UppASD 6.0.2"}, "notes": ["The spins are turned slightly, with all the electrons free to relax, and the energy is mapped on E = −Σ J e·e over pairs of unit vectors, so a positive J favours parallel spins.", "The model leaves out anisotropy, which can hold a collinear order against a small gain.", "The Curie–Weiss temperature is much rougher than an ordering temperature, and can have the wrong sign where couplings compete.", "A coupling's neighbours are the number of such pairs that an atom of its first site has, on average.", "The values leave out spin–orbit coupling.", "The remaining notes are on the crystal's structure and ground state.", "r²SCAN can give a metal moments that are too large, or that the real one lacks, and can choose the wrong order."], "caution": "Some of these results are doubtful; see the notes after them.", "structure": {"cell": {"a": 4.02, "c": 4.028}, "sites": [["Ti", "2e", 0, 0.5, 0.5], ["Au", "1a", 0, 0, 0], ["Ga", "1c", 0.5, 0.5, 0]], "relaxed_in": "r²SCAN", "starting_structure": "a calculated one from the Alexandria database"}, "values": {"curie_temperature_K": null, "mean_field_temperature_K": null, "curie_weiss_temperature_K": 321, "model_keeps_the_order": false, "magnon_bandwidth_meV": null, "mean_spins_with_what_they_induce_μB": {"Ti": 0.95}, "chief_couplings": [{"pair": "Ti–Ti", "distance_Å": 2.84, "neighbours": 4, "J_meV": 27.2}, {"pair": "Ti–Ti", "distance_Å": 4.02, "neighbours": 2, "J_meV": -5.8}, {"pair": "Ti–Ti", "distance_Å": 4.02, "neighbours": 2, "J_meV": -4.1}, {"pair": "Ti–Ti", "distance_Å": 4.02, "neighbours": 2, "J_meV": 1.3}, {"pair": "Ti–Ti", "distance_Å": 4.93, "neighbours": 8, "J_meV": -1.7}, {"pair": "Ti–Ti", "distance_Å": 5.69, "neighbours": 4, "J_meV": 0.6}, {"pair": "Ti–Ti", "distance_Å": 5.69, "neighbours": 4, "J_meV": -0.5}, {"pair": "Ti–Ti", "distance_Å": 5.69, "neighbours": 4, "J_meV": -0.1}, {"pair": "Ti–Ti", "distance_Å": 7.52, "neighbours": 16, "J_meV": 0.4}, {"pair": "Ti–Ti", "distance_Å": 8.54, "neighbours": 4, "J_meV": -1.4}, {"pair": "Ti–Ti", "distance_Å": 8.54, "neighbours": 8, "J_meV": 0.0}]}, "ground_state": {"method": "r²SCAN", "program": "dft", "energy_above_hull_meV_per_atom": 0, "magnetic_order": "ferromagnetic", "kind_of_order_is_decided_in_this_method": false}, "notes_on_the_results": {"notes": ["In this calculation it is a metal. The moment on Au (0.11 μB) counts as induced, and not as a spin. Induced moments are by Hirshfeld's partitioning.", "All of one atom's couplings add up to: Ti +83.1 meV. The model fades them out between 12 and 24 Å, and each sum is of the faded ones, though the chief couplings are given whole.", "Cooled in UppASD, the model ends in a spiral with a period of about 7.8 Å, 1.9 meV per spin below this order. That gain is 4.3% of the cooled state's energy. In that state the Ti–Ti pairs at 4.02 Å that are parallel in this order have a mean cosine of +0.24, and the Ti–Ti pairs at 4.93 Å that are parallel in this order have a mean cosine of −0.92.", "In a classical Monte Carlo (UppASD) the cooled state orders at 108 K, against 336 K in mean field. Since that state isn't the collinear order that was calculated, neither of its temperatures is given as a value. Couplings from small turns may not hold so far from the calculated order, so they suggest only that turning some spins would lower it. Moments this small change their size as they turn, which the model leaves out, so the temperatures may be wrong by a factor of two or more.", "The response is on a k-mesh of 1,296 points, with a smearing of 0.1 eV.", "A metal's distant couplings converge slowly. In our test on 142 metals of up to 16 atoms, by the force theorem, a k-mesh 1.5 times as fine, with the couplings faded out by 36 Å, changed the mean-field temperature by a median 1%. It changed those stiffnesses and magnon speeds that we would give as values by a median 3%, and one in ten by over 14%, and it reversed the order's stability against small turns in 9 of the metals.", "The remaining notes are on the crystal's structure and ground state.", "The magnetic order is undecided, since the lowest states are too close to rank with confidence."]}, "run_times": {"this_property": ["r²SCAN single point (4 atoms, 250 k-points, spin-polarised, light settings): 6 s on 4 vCPUs (Intel Xeon).", "r²SCAN single point with exchange couplings (4 atoms, 1,296 k-points, spin-polarised): 4.4 min on 4 vCPUs (Intel Xeon).", "UppASD, classical Heisenberg Monte Carlo temperature scan with the model's ground state (2 spins and 1,782 couplings per cell, supercells of some thousands of spins): 21 min on 4 vCPUs (AMD EPYC).", "UppASD, classical Heisenberg Monte Carlo temperature scan with the model's ground state, repeated with runs 16 times as long (2 spins and 1,782 couplings per cell, supercells of some thousands of spins): 63 min on 16 vCPUs (Intel Xeon).", "Together these used 19 vCPU-hours."]}}